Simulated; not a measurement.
{"material": "amorphous Ga₀.₇Al₀.₃O₀.₉₁N₀.₃₉ on 4H-SiC", "family": "amorphous insulators on GaN and silicon carbide", "design": {"channel": "4H-SiC", "host": "Ga", "guest": "Al", "share": 0.3, "nitrogen": 0.3}, "what": "one cell of amorphous Ga₀.₇Al₀.₃O₀.₉₁N₀.₃₉", "formula": "Al17Ga39N22O51", "method": "Quenched from the melt with the learned potential PET-MAD, which also gave the vibrations, and relaxed with its cell in r²SCAN (our DFT code). The gap with vibrations is from one snapshot, so its difference from the gap at rest is noisy. A gap is at Γ. It passes over one filled level for every 20 anions, and up to as many empty ones that are spread over fewer than ten atoms. The optical permittivity is from r²SCAN in VASP.", "check_against_measurements": {"summary": "Barriers for holes were compared with 18 photoemission values from three groups, mostly of simple oxides on GaN. A change of insulator within one group's values was 0.63 eV off, against 1.03 eV for predicting no change, but among the metal oxides alone it was hardly better than predicting no change. Barriers for electrons failed the same check (1.6 eV off, no better than no change), and oxynitrides, the interface's own dipole and the other properties are unchecked.", "properties": {"barrier for holes": {"bar": "missed, with an error in a change of 0.63 eV, where 0.5 was allowed and predicting no change gives 1.03", "least_change_taken_as_resolved": "0.65 eV"}}, "failed": {"barrier for electrons": "an error in a change of 1.63 eV, against a bar of 0.50 and 1.60 for predicting no change"}}, "known_limit": "Against 12 measured cases on GaN and SiC, ten of this method's conduction edges were within about 0.8 eV, as often high as low. MgO's was about 3 eV too low, and that of an oxide of Al and Ti 1.5 eV too high. So a change in the barrier for electrons between insulators was no better than predicting none.", "caveats": ["By our own rule, a cell is partly crystallised if its cations' strongest Bragg peak is over half a perfect crystal's. Glassy ones have 0.15 to 0.4 of it, and some lie between.", "The hybrid's gaps of these glasses can miss those of real films by about 2 eV either way. Silica's is 9.9 eV against a measured 8.9 (Afanas'ev and Stesmans, 2000), and MgO's barriers on GaN are 2.3 eV for holes and 0.1 for electrons, against a measured 1.2 and 2.8 (Supardan and colleagues, 2019)."], "quench_ps": 14.4, "partly_crystallised": false, "density_g_cm3": 4.005, "optical_permittivity_zz": 3.389, "gap_ev": {"r2scan": 2.381, "hse06": 3.355, "dielectric_dependent_pbe0": 4.492, "dielectric_dependent_pbe0_with_vibrations": 4.13}, "cations": {"Al": {"anions_around": 4.176, "median_bond_angstrom": 1.803}, "Ga": {"anions_around": 3.949, "median_bond_angstrom": 1.892}}, "largest_force_left_ev_angstrom": 0.024, "structure_from_learned_potential": {"lattice_angstrom": [[12.132, 0.0, 0.0], [0.0, 12.132, 0.0], [0.0, 0.0, 12.132]], "sites_fractional": [["O", 0.6444, 0.7516, 0.8541], ["Ga", 0.5635, 0.3152, 0.9709], ["O", 0.8327, 0.3795, 0.4881], ["Ga", 0.8279, 0.8496, 0.1467], ["O", 0.6695, 0.3898, 0.6595], ["O", 0.1274, 0.7153, 0.3056], ["O", 0.2854, 0.8414, 0.15], ["O", 0.4314, 0.0467, 0.7907], ["Al", 0.4241, 0.1176, 0.5731], ["Ga", 0.1872, 0.0606, 0.3758], ["O", 0.3057, 0.5935, 0.0842], ["O", 0.0348, 0.2782, 0.9521], ["N", 0.8185, 0.1876, 0.0056], ["O", 0.2929, 0.5547, 0.8402], ["Ga", 0.3507, 0.4541, 0.0973], ["O", 0.5228, 0.5988, 0.4317], ["Ga", 0.1017, 0.4072, 0.0152], ["O", 0.2501, 0.8447, 0.7624], ["Al", 0.7003, 0.1322, 0.544], ["Ga", 0.7597, 0.247, 0.1346], ["Al", 0.5834, 0.5016, 0.7095], ["Ga", 0.3703, 0.6999, 0.1616], ["Ga", 0.5769, 0.0223, 0.7336], ["Ga", 0.7906, 0.8293, 0.41], ["Ga", 0.964, 0.1689, 0.0245], ["Al", 0.7614, 0.0474, 0.3429], ["N", 0.0611, 0.9126, 0.5933], ["Al", 0.9842, 0.6888, 0.2969], ["Ga", 0.9669, 0.4322, 0.2437], ["Ga", 0.0988, 0.0556, 0.6227], ["O", 0.2897, 0.9432, 0.3675], ["N", 0.0471, 0.1522, 0.1512], ["O", 0.3334, 0.6765, 0.3207], ["O", 0.9337, 0.7704, 0.4045], ["Al", 0.9526, 0.2186, 0.2617], ["O", 0.4473, 0.4594, 0.2214], ["O", 0.8557, 0.9678, 0.4489], ["O", 0.0958, 0.6727, 0.7294], ["N", 0.4921, 0.9824, 0.2057], ["Al", 0.2149, 0.2359, 0.7171], ["Ga", 0.7494, 0.3301, 0.3724], ["N", 0.2375, 0.7514, 0.5274], ["N", 0.4582, 0.4065, 0.7099], ["O", 0.4314, 0.1156, 0.4262], ["Ga", 0.6035, 0.8572, 0.1909], ["Ga", 0.4771, 0.7227, 0.3512], ["Ga", 0.0955, 0.2761, 0.4499], ["Ga", 0.7065, 0.1367, 0.9182], ["O", 0.7526, 0.5714, 0.433], ["Ga", 0.4762, 0.052, 0.9369], ["O", 0.6013, 0.6248, 0.6412], ["O", 0.0831, 0.6734, 0.9733], ["O", 0.1858, 0.5271, 0.4527], ["O", 0.8091, 0.1762, 0.6298], ["Ga", 0.444, 0.9794, 0.3512], ["N", 0.6955, 0.7742, 0.5162], ["Ga", 0.311, 0.2396, 0.9891], ["O", 0.6926, 0.131, 0.2169], ["O", 0.9815, 0.5656, 0.5816], ["Ga", 0.6874, 0.7586, 0.6862], ["Ga", 0.8899, 0.2988, 0.6076], ["O", 0.024, 0.3619, 0.5468], ["Ga", 0.338, 0.8589, 0.5111], ["Al", 0.7466, 0.6427, 0.8685], ["Ga", 0.1913, 0.8508, 0.2697], ["O", 0.3387, 0.2209, 0.6275], ["N", 0.0644, 0.3162, 0.3057], ["O", 0.268, 0.2868, 0.8443], ["N", 0.6415, 0.0072, 0.8714], ["Al", 0.7414, 0.3854, 0.7896], ["O", 0.2612, 0.1776, 0.2954], ["O", 0.0083, 0.4875, 0.1079], ["O", 0.4763, 0.2405, 0.2331], ["O", 0.6963, 0.8516, 0.0614], ["N", 0.4772, 0.8535, 0.4401], ["N", 0.5681, 0.1443, 0.6301], ["O", 0.2248, 0.3936, 0.6457], ["O", 0.9343, 0.9437, 0.1027], ["Ga", 0.9591, 0.6312, 0.0401], ["O", 0.0658, 0.2395, 0.7152], ["N", 0.5164, 0.7323, 0.2038], ["N", 0.421, 0.3693, 0.9786], ["Ga", 0.1656, 0.251, 0.1984], ["Al", 0.6197, 0.8675, 0.9389], ["O", 0.7362, 0.1866, 0.4158], ["O", 0.8799, 0.3714, 0.7515], ["Al", 0.3591, 0.364, 0.5919], ["O", 0.5679, 0.1584, 0.0196], ["O", 0.6435, 0.3481, 0.1003], ["N", 0.3465, 0.0916, 0.0193], ["N", 0.8452, 0.3256, 0.242], ["Ga", 0.8842, 0.5238, 0.4717], ["Ga", 0.3729, 0.957, 0.0972], ["Al", 0.2203, 0.6579, 0.4116], ["O", 0.0798, 0.465, 0.8734], ["Ga", 0.305, 0.9773, 0.7445], ["O", 0.9595, 0.5496, 0.3366], ["Al", 0.3882, 0.2349, 0.3523], ["Al", 0.6009, 0.8884, 0.5187], ["Al", 0.5538, 0.3635, 0.2108], ["N", 0.6514, 0.2741, 0.8485], ["N", 0.3946, 0.3552, 0.4455], ["N", 0.8168, 0.6948, 0.7434], ["Ga", 0.1571, 0.6081, 0.8632], ["Al", 0.648, 0.6325, 0.5013], ["O", 0.6757, 0.5129, 0.8301], ["N", 0.1327, 0.1388, 0.4954], ["Ga", 0.565, 0.28, 0.7102], ["N", 0.2266, 0.3436, 0.0886], ["N", 0.0827, 0.9559, 0.3134], ["Ga", 0.5504, 0.1199, 0.1699], ["Ga", 0.0165, 0.3385, 0.8135], ["O", 0.8272, 0.6122, 0.9788], ["Al", 0.9935, 0.0167, 0.2071], ["Ga", 0.1195, 0.4828, 0.5752], ["O", 0.8943, 0.0919, 0.2869], ["O", 0.6168, 0.3937, 0.336], ["Ga", 0.1584, 0.7982, 0.6517], ["Ga", 0.4761, 0.4649, 0.3808], ["O", 0.1988, 0.0857, 0.7335], ["O", 0.5928, 0.8891, 0.6645], ["Ga", 0.3553, 0.421, 0.8348], ["Ga", 0.9497, 0.6604, 0.6969], ["Ga", 0.9977, 0.91, 0.4514], ["O", 0.6527, 0.0121, 0.4653], ["N", 0.7378, 0.8912, 0.2741], ["O", 0.9206, 0.7182, 0.1686], ["O", 0.4813, 0.9028, 0.9893], ["O", 0.3617, 0.9862, 0.5954]]}, "structure_after_r2scan": {"lattice_angstrom": [[12.173, 0.001, -0.049], [0.001, 11.922, 0.032], [-0.049, 0.032, 12.29]], "sites_fractional": [["O", 0.6459, 0.7513, 0.8556], ["Ga", 0.5631, 0.3158, 0.9724], ["O", 0.8312, 0.3798, 0.4917], ["Ga", 0.8254, 0.8487, 0.1485], ["O", 0.6674, 0.3895, 0.6618], ["O", 0.1284, 0.713, 0.3071], ["O", 0.2847, 0.8406, 0.1526], ["O", 0.4312, 0.0457, 0.7913], ["Al", 0.4241, 0.1184, 0.5723], ["Ga", 0.1875, 0.0609, 0.3748], ["O", 0.3037, 0.5939, 0.0854], ["O", 0.0324, 0.2762, 0.9508], ["N", 0.8155, 0.1854, 0.011], ["O", 0.291, 0.5581, 0.8419], ["Ga", 0.3503, 0.4525, 0.096], ["O", 0.5261, 0.5981, 0.4335], ["Ga", 0.1008, 0.4062, 0.0141], ["O", 0.2481, 0.8441, 0.76], ["Al", 0.7012, 0.1331, 0.544], ["Ga", 0.7585, 0.2478, 0.1375], ["Al", 0.5832, 0.5035, 0.711], ["Ga", 0.3698, 0.6977, 0.1656], ["Ga", 0.576, 0.0216, 0.7348], ["Ga", 0.791, 0.8282, 0.4096], ["Ga", 0.9615, 0.1669, 0.0255], ["Al", 0.7621, 0.0489, 0.3434], ["N", 0.0622, 0.9088, 0.5883], ["Al", 0.9853, 0.6884, 0.2966], ["Ga", 0.9677, 0.4335, 0.2414], ["Ga", 0.1018, 0.0537, 0.6166], ["O", 0.2902, 0.9414, 0.3682], ["N", 0.0461, 0.1522, 0.1509], ["O", 0.3343, 0.6729, 0.3228], ["O", 0.934, 0.7692, 0.4023], ["Al", 0.9533, 0.2185, 0.2604], ["O", 0.446, 0.4608, 0.2216], ["O", 0.857, 0.969, 0.4465], ["O", 0.0952, 0.6717, 0.7297], ["N", 0.49, 0.9818, 0.2071], ["Al", 0.2134, 0.2401, 0.7146], ["Ga", 0.7521, 0.3329, 0.3724], ["N", 0.2419, 0.7449, 0.5284], ["N", 0.4571, 0.4089, 0.7115], ["O", 0.4304, 0.1156, 0.4271], ["Ga", 0.6025, 0.8561, 0.192], ["Ga", 0.4779, 0.7219, 0.3526], ["Ga", 0.0987, 0.281, 0.4452], ["Ga", 0.7034, 0.1358, 0.923], ["O", 0.7549, 0.5737, 0.4315], ["Ga", 0.4751, 0.049, 0.9368], ["O", 0.6041, 0.6262, 0.6403], ["O", 0.0827, 0.6792, 0.9726], ["O", 0.1821, 0.5212, 0.4511], ["O", 0.8113, 0.1733, 0.629], ["Ga", 0.4439, 0.9791, 0.3512], ["N", 0.6995, 0.7756, 0.518], ["Ga", 0.3097, 0.2386, 0.9858], ["O", 0.6901, 0.1326, 0.2205], ["O", 0.9815, 0.5697, 0.5805], ["Ga", 0.6906, 0.7603, 0.6854], ["Ga", 0.8941, 0.2968, 0.6087], ["O", 0.0237, 0.3624, 0.5421], ["Ga", 0.3396, 0.857, 0.5112], ["Al", 0.7496, 0.6444, 0.8681], ["Ga", 0.1928, 0.8499, 0.2713], ["O", 0.3388, 0.2218, 0.6279], ["N", 0.0661, 0.3168, 0.3018], ["O", 0.2667, 0.2875, 0.8425], ["N", 0.637, 0.0062, 0.8731], ["Al", 0.741, 0.3843, 0.7892], ["O", 0.2619, 0.1777, 0.2941], ["O", 0.0094, 0.4875, 0.1067], ["O", 0.4751, 0.2409, 0.2349], ["O", 0.6942, 0.8509, 0.0644], ["N", 0.4782, 0.853, 0.4411], ["N", 0.5684, 0.1445, 0.6299], ["O", 0.2243, 0.3951, 0.6453], ["O", 0.9317, 0.9429, 0.1023], ["Ga", 0.9611, 0.6335, 0.0407], ["O", 0.0641, 0.2453, 0.7128], ["N", 0.5155, 0.7298, 0.2068], ["N", 0.4204, 0.3697, 0.9772], ["Ga", 0.1656, 0.2502, 0.196], ["Al", 0.6185, 0.8646, 0.9418], ["O", 0.7398, 0.1874, 0.4169], ["O", 0.879, 0.3715, 0.7504], ["Al", 0.3589, 0.367, 0.592], ["O", 0.5663, 0.1566, 0.0221], ["O", 0.6411, 0.3493, 0.1017], ["N", 0.3442, 0.088, 0.0147], ["N", 0.8456, 0.3273, 0.2427], ["Ga", 0.8861, 0.5239, 0.4707], ["Ga", 0.3734, 0.9557, 0.0979], ["Al", 0.2214, 0.6533, 0.4115], ["O", 0.0774, 0.468, 0.8756], ["Ga", 0.3045, 0.9785, 0.7428], ["O", 0.9596, 0.5484, 0.3371], ["Al", 0.3877, 0.2361, 0.3527], ["Al", 0.6016, 0.8887, 0.5197], ["Al", 0.5537, 0.365, 0.2115], ["N", 0.6491, 0.2739, 0.8505], ["N", 0.3952, 0.3562, 0.4471], ["N", 0.8197, 0.7, 0.7456], ["Ga", 0.1561, 0.6122, 0.8646], ["Al", 0.6511, 0.632, 0.5026], ["O", 0.6775, 0.5143, 0.829], ["N", 0.1338, 0.1405, 0.492], ["Ga", 0.563, 0.2797, 0.7125], ["N", 0.2263, 0.3413, 0.0855], ["N", 0.0832, 0.9556, 0.312], ["Ga", 0.5493, 0.1203, 0.1709], ["Ga", 0.0153, 0.34, 0.8145], ["O", 0.8308, 0.6131, 0.9774], ["Al", 0.9926, 0.0147, 0.206], ["Ga", 0.1177, 0.4842, 0.5757], ["O", 0.893, 0.0907, 0.2829], ["O", 0.6177, 0.3939, 0.3352], ["Ga", 0.1608, 0.7948, 0.6484], ["Ga", 0.4776, 0.4647, 0.38], ["O", 0.1969, 0.0872, 0.729], ["O", 0.5934, 0.8885, 0.6638], ["Ga", 0.3556, 0.4234, 0.835], ["Ga", 0.9496, 0.6635, 0.6957], ["Ga", 0.9981, 0.91, 0.4485], ["O", 0.6537, 0.0129, 0.4654], ["N", 0.7371, 0.8902, 0.2747], ["O", 0.9216, 0.7167, 0.1695], ["O", 0.4809, 0.8988, 0.9927], ["O", 0.3615, 0.9854, 0.596]]}, "run_times": ["r²SCAN and HSE06 on the channel's crystal in our DFT code (8 atoms): 8 s on 16 vCPUs (Intel Xeon).", "melt, quench and vibrations of the glass with PET-MAD, 6 runs (129 atoms): 3,050 to 4,004 s each on 4 vCPUs (AMD EPYC).", "r²SCAN relaxation of the glass in our DFT code, 6 runs (129 atoms): 147 to 541 s each on 16 vCPUs (AMD EPYC, Intel Xeon).", "levels of the glass in our DFT code, once with HSE06 and twice with dielectric-dependent PBE0, 6 runs (129 atoms): 323 to 1,130 s each on 16 vCPUs (AMD EPYC, Intel Xeon).", "melt and quench of the insulator on the channel with PET-MAD, 10 runs (303 atoms): 1,289 to 2,778 s each on 16 vCPUs (AMD EPYC).", "r²SCAN relaxation of the stack in our DFT code, 10 runs (399 atoms): 209 to 586 s each on 16 vCPUs (Intel Xeon)."]}